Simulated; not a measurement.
{"series": "H that takes the H off one passivated site (at H125, a dangling bond on Si, backed by two Si and one Ge) in a stack of SiO₂ on strained Si₀.₇₅Ge₀.₂₅(110), by that H", "what_changes": "that H", "about": "These values are gathered from the members' own records, and the series may have further members that aren't given here. A pair of members is compared in the methods that have both. The methods disagree on it if two put it in opposite orders, each by more than any stated margin, and it's otherwise too close to tell if one is within that margin. Signs are counted likewise. A percentage is null where the mean size is within the margin. Agreement between methods doesn't show that they're right.", "quantities": [{"quantity": "the barrier from the start, in eV", "methods_and_checks": ["Plane-wave PAW DFT, with waves that fade out about a cutoff of 510 eV and end at 561, the one k-point (¼, ¼, ¼) and 0.01 eV of Gaussian smearing. A learned potential proposed each route, and r²SCAN and HSE06 each relaxed its ends and its elastic band, unless a member's note says otherwise. The other hybrids are single points on HSE06's path, and the other functionals on r²SCAN's. Each member has its own lowest route, so the partner atoms can differ, as well as what the series changes. A route has a start and an end. Each is this route's own local minimum, with the reactants or the products side by side, and their lowest form can lie well under it. A site alone was relaxed once from the clean stack's structure, with no search for lower forms. Against 10 measured activation energies of H₂'s reaction with dangling bonds and of the H's loss, with zero-point terms, HSE06 was 0.35 eV off on average (16% of their size). That missed our marks, but beat predicting no change between like cases. The others' mean misses were: HISS 0.36 eV (17%), r²SCAN 0.39 eV (18%). At the Si and Ge of a channel, its barriers counted from H₂ in the gas were on average 0.33 eV too low (21%), and its energies to free an H atom 0.48 eV too high (18%). Some of the measured barriers count from H₂ dissolved in the oxide, which could move that first error by 0.1 eV (6%) either way. Those are all in Si, SiGe, SiC or SiO₂, and no other material's, passivant's or step's energy was checked."], "members": [{"member": "H in a bond of the channel, with the charge +1", "note": "The step is Si–H + H in a bond of the channel → bare Si + H₂, in a cell of charge +1. In HSE06 the program warned that an end may lie above its minimum, which would make the barrier from it too low. In HSE06 the path passes a well of at least 0.34 eV, so it is more than one step, and only one of its tops was climbed. In HSE06 the path dips at least 0.14 eV under its end on that side of the top, so the barrier from that dip is higher. In r²SCAN another route's start, with the reactants placed otherwise, lies 0.28 eV under this one's, so the barrier from there is that much higher.", "HSE06": 0.66, "HISS": 0.76, "r²SCAN": 0.64}, {"member": "a proton on an anion", "note": "The step is Si–H + H on an anion → bare Si + H₂, in a cell of charge +1. In HSE06 and r²SCAN the end's H₂ is stretched, so it is bound to the site and not free. In r²SCAN another route's start, with the reactants placed otherwise, lies 0.07 eV under this one's, so the barrier from there is that much higher.", "HSE06": 0.54, "HISS": 0.65, "r²SCAN": 0.43}], "agreement": {"margin": 0.05, "all methods": {"on_each_member's_sign": {"agree": 2, "disagree": 0}, "on_each_pair's_order": {"agree": 1, "disagree": 0}}, "HISS against HSE06": {"on_each_member's_sign": {"agree": 2, "disagree": 0}, "on_each_pair's_order": {"agree": 1, "disagree": 0}, "mean_difference": 0.105, "mean_absolute_difference_as_percent_of_the_mean_size": 17.5, "mean_absolute_difference_in_changes_between_members_as_percent_of_their_mean_size": 8.3}, "r²SCAN against HSE06": {"on_each_member's_sign": {"agree": 2, "disagree": 0}, "on_each_pair's_order": {"agree": 1, "disagree": 0}, "mean_difference": -0.065, "mean_absolute_difference_as_percent_of_the_mean_size": 10.8, "mean_absolute_difference_in_changes_between_members_as_percent_of_their_mean_size": 75.0}}}, {"quantity": "the reverse barrier, in eV", "methods_and_checks": ["Plane-wave PAW DFT, with waves that fade out about a cutoff of 510 eV and end at 561, the one k-point (¼, ¼, ¼) and 0.01 eV of Gaussian smearing. A learned potential proposed each route, and r²SCAN and HSE06 each relaxed its ends and its elastic band, unless a member's note says otherwise. The other hybrids are single points on HSE06's path, and the other functionals on r²SCAN's. Each member has its own lowest route, so the partner atoms can differ, as well as what the series changes. A route has a start and an end. Each is this route's own local minimum, with the reactants or the products side by side, and their lowest form can lie well under it. A site alone was relaxed once from the clean stack's structure, with no search for lower forms. Against 10 measured activation energies of H₂'s reaction with dangling bonds and of the H's loss, with zero-point terms, HSE06 was 0.35 eV off on average (16% of their size). That missed our marks, but beat predicting no change between like cases. The others' mean misses were: HISS 0.36 eV (17%), r²SCAN 0.39 eV (18%). At the Si and Ge of a channel, its barriers counted from H₂ in the gas were on average 0.33 eV too low (21%), and its energies to free an H atom 0.48 eV too high (18%). Some of the measured barriers count from H₂ dissolved in the oxide, which could move that first error by 0.1 eV (6%) either way. Those are all in Si, SiGe, SiC or SiO₂, and no other material's, passivant's or step's energy was checked."], "members": [{"member": "H in a bond of the channel, with the charge +1", "note": "The step is Si–H + H in a bond of the channel → bare Si + H₂, in a cell of charge +1. In HSE06 the program warned that an end may lie above its minimum, which would make the barrier from it too low. In HSE06 the path passes a well of at least 0.34 eV, so it is more than one step, and only one of its tops was climbed. In HSE06 the path dips at least 0.14 eV under its end on that side of the top, so the barrier from that dip is higher. In r²SCAN another route's start, with the reactants placed otherwise, lies 0.28 eV under this one's, so the barrier from there is that much higher.", "HSE06": 0.5, "HISS": 0.5, "r²SCAN": 0.61}, {"member": "a proton on an anion", "note": "The step is Si–H + H on an anion → bare Si + H₂, in a cell of charge +1. In HSE06 and r²SCAN the end's H₂ is stretched, so it is bound to the site and not free. In r²SCAN another route's start, with the reactants placed otherwise, lies 0.07 eV under this one's, so the barrier from there is that much higher.", "HSE06": 0.21, "HISS": 0.27, "r²SCAN": 0.17}], "agreement": {"margin": 0.05, "all methods": {"on_each_member's_sign": {"agree": 2, "disagree": 0}, "on_each_pair's_order": {"agree": 1, "disagree": 0}}, "HISS against HSE06": {"on_each_member's_sign": {"agree": 2, "disagree": 0}, "on_each_pair's_order": {"agree": 1, "disagree": 0}, "mean_difference": 0.03, "mean_absolute_difference_as_percent_of_the_mean_size": 8.5, "mean_absolute_difference_in_changes_between_members_as_percent_of_their_mean_size": 20.7}, "r²SCAN against HSE06": {"on_each_member's_sign": {"agree": 2, "disagree": 0}, "on_each_pair's_order": {"agree": 1, "disagree": 0}, "mean_difference": 0.035, "mean_absolute_difference_as_percent_of_the_mean_size": 21.1, "mean_absolute_difference_in_changes_between_members_as_percent_of_their_mean_size": 51.7}}}, {"quantity": "the reaction energy, in eV", "methods_and_checks": ["Plane-wave PAW DFT, with waves that fade out about a cutoff of 510 eV and end at 561, the one k-point (¼, ¼, ¼) and 0.01 eV of Gaussian smearing. A learned potential proposed each route, and r²SCAN and HSE06 each relaxed its ends and its elastic band, unless a member's note says otherwise. The other hybrids are single points on HSE06's path, and the other functionals on r²SCAN's. Each member has its own lowest route, so the partner atoms can differ, as well as what the series changes. A route has a start and an end. Each is this route's own local minimum, with the reactants or the products side by side, and their lowest form can lie well under it. A site alone was relaxed once from the clean stack's structure, with no search for lower forms. Against 10 measured activation energies of H₂'s reaction with dangling bonds and of the H's loss, with zero-point terms, HSE06 was 0.35 eV off on average (16% of their size). That missed our marks, but beat predicting no change between like cases. The others' mean misses were: HISS 0.36 eV (17%), r²SCAN 0.39 eV (18%). At the Si and Ge of a channel, its barriers counted from H₂ in the gas were on average 0.33 eV too low (21%), and its energies to free an H atom 0.48 eV too high (18%). Some of the measured barriers count from H₂ dissolved in the oxide, which could move that first error by 0.1 eV (6%) either way. Those are all in Si, SiGe, SiC or SiO₂, and no other material's, passivant's or step's energy was checked."], "members": [{"member": "H in a bond of the channel, with the charge +1", "note": "The step is Si–H + H in a bond of the channel → bare Si + H₂, in a cell of charge +1. In HSE06 the program warned that an end may lie above its minimum, which would make the barrier from it too low. In HSE06 the path passes a well of at least 0.34 eV, so it is more than one step, and only one of its tops was climbed. In HSE06 the path dips at least 0.14 eV under its end on that side of the top, so the barrier from that dip is higher. In r²SCAN another route's start, with the reactants placed otherwise, lies 0.28 eV under this one's, so the barrier from there is that much higher.", "HSE06": 0.17, "HISS": 0.26, "r²SCAN": 0.03}, {"member": "a proton on an anion", "note": "The step is Si–H + H on an anion → bare Si + H₂, in a cell of charge +1. In HSE06 and r²SCAN the end's H₂ is stretched, so it is bound to the site and not free. In r²SCAN another route's start, with the reactants placed otherwise, lies 0.07 eV under this one's, so the barrier from there is that much higher.", "HSE06": 0.34, "HISS": 0.38, "r²SCAN": 0.26}], "agreement": {"margin": 0.05, "all methods": {"on_each_member's_sign": {"agree": 1, "disagree": 0, "too_close_to_tell": 1}, "on_each_pair's_order": {"agree": 1, "disagree": 0}}, "HISS against HSE06": {"on_each_member's_sign": {"agree": 2, "disagree": 0}, "on_each_pair's_order": {"agree": 1, "disagree": 0}, "mean_difference": 0.065, "mean_absolute_difference_as_percent_of_the_mean_size": 25.5, "mean_absolute_difference_in_changes_between_members_as_percent_of_their_mean_size": 29.4}, "r²SCAN against HSE06": {"on_each_member's_sign": {"agree": 1, "disagree": 0, "too_close_to_tell": 1}, "on_each_pair's_order": {"agree": 1, "disagree": 0}, "mean_difference": -0.11, "mean_absolute_difference_as_percent_of_the_mean_size": 43.1, "mean_absolute_difference_in_changes_between_members_as_percent_of_their_mean_size": 35.3}}}]}